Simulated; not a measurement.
{"formula": "K2Te3", "space_group": "Pnma", "property": "point defect", "of": {"defect": "K vacancy"}, "method": {"name": "r²SCAN+rVV10 supercell at one k-point, searched from several starting structures in PBEsol, corrected for its size, and set against HSE06's band edges", "program": "VASP 6.6.1, with our DFT code for the band edges and the permittivity, and pydefect 0.10.1 for the correction"}, "notes": ["Charges from +3 to −1 were calculated, in a supercell of 60 atoms whose images lie 10.1 Å apart. There, at one mean-value k-point, away from Γ, VASP relaxed eight defect structures with PBEsol, and then, with r²SCAN+rVV10, the best at each charge that the defect held. A relaxation stops, often at its first step in the second functional, once it is predicted to gain under 4 meV more in the first or 8 meV in the second, and that gain is counted. One that runs out of steps may have up to 50 meV left. The size correction (after Kumagai and Oba) uses a static permittivity of 5 to 20 by axis.", "The remaining notes are on the crystal's structure and ground state.", "Without spin–orbit coupling, a narrow gap in r²SCAN+rVV10 of a compound of Sb, Te, Hg or Tl can be too wide as well as too narrow."], "caution": "Some of these results are doubtful; see the notes after them.", "values": {"host_band_gap_eV": 1.26, "stable_charges": [0, -1], "further_charges_may_be_stable": true, "transition_levels": [{"charges": "0/-1", "above_valence_band_eV": null, "below_conduction_band_eV": null}], "formation_energy_with_fermi_level_at_valence_band_top_eV": {"0": null, "-1": 1.17}, "formation_energy_with_fermi_level_in_mid_gap_eV": 0.54, "growth_for_these_energies": {"favours_the_defect": "most", "chemical_potentials_from_elements_at_0_K_eV": {"K": -2.12}, "in_equilibrium_with": ["solid K₂Te₅ (structure by analogy)"]}, "opposite_growth": {"chemical_potentials_from_elements_at_0_K_eV": {"K": -1.79}, "in_equilibrium_with": ["solid K₂Te₂ (structure by analogy)"], "adds_to_formation_energy_eV": 0.33}}, "structure": {"cell": {"a": 15.983, "b": 10.077, "c": 4.569}, "sites": [["K", "8d", 0.1232, 0.0296, 0.2199], ["Te", "4c", 0.0169, 0.25, 0.696], ["Te", "4c", 0.2392, 0.25, 0.7915], ["Te", "4c", 0.3767, 0.25, 0.1882]], "relaxed_in": "r²SCAN+rVV10", "starting_structure": "a measured one from the Crystallography Open Database"}, "ground_state": {"method": "r²SCAN+rVV10", "program": "our DFT code", "energy_above_hull_meV_per_atom": 0, "magnetic_order": "none"}, "notes_on_the_results": {"notes": ["Aligned by the mean electrostatic potential, HSE06's valence-band top lies 0.29 eV below r²SCAN+rVV10's, and its conduction-band bottom 0.17 eV above r²SCAN+rVV10's, whose gap is 0.80 eV with the supercell's settings. These values leave out spin–orbit coupling, which narrows the ground state's gap by 0.02 eV. Unless it is said below, a deep level stays put while those edges move, so its depth changes by that edge's shift.", "The level (0/−1) isn't settled: at a charge of 0, the search for a trapped hole found only one that has at most a quarter of its orbital on any one atom, and whose depth this method can't give. It isn't known whether the defect can turn positive.", "At a charge of −1, its 8 nearest Te (at first 3.49 to 3.90 Å away) move by under 0.05 Å on average.", "These further numbers aren't settled. At a charge of 0 the search for a trapped hole found one that is bound by 0.28 eV, but only 20% of it lies on its leading atom. The distortion that traps the hole costs 0.19 eV, so that its light would peak at 0.79 eV.", "These numbers aren't settled, and are only for information. With the Fermi level at the valence-band top, the formation energy came out at 1.06 eV or less at a charge of 0. A bound isn't a run's energy, but that of the next charge with a weakly bound carrier added.", "With the Fermi level less than 0.10 eV below the conduction-band bottom its energy is below zero, so it would form until it had pushed the Fermi level back.", "The remaining notes are on the crystal's structure and ground state.", "Learned potentials relaxed some other structures of this formula and put them higher, and DFT didn't calculate them, so one may still be lower."], "on_the_method": {"known_error": "This sort of defect wasn't checked systematically, but donors' levels deeper than 0.1 eV were 0.4 eV from measured ones on average, and anion vacancies' 0.6 eV; formation energies were 0.5 eV off for Schottky and Frenkel pairs, nearly all in halides, and a like calculation of neutral oxygen vacancies was 0.8 eV off."}}, "run_times": {"this_property": ["Our DFT code, r²SCAN single point, 2 runs (20 atoms): 26 s (60 k-points) and 32 s (16 k-points) on 4 vCPUs.", "Our DFT code, r²SCAN single point with band energies, 2 runs (20 atoms, 36 k-points): 34 s (bands at 26 k-points) and 93 s (bands at 73 k-points) on 4 vCPUs (Intel Xeon 6975P-C).", "Our DFT code, HSE06 single point with band energies (20 atoms, 20 k-points, bands at 4 k-points): 6.3 min on 32 vCPUs (Intel Xeon).", "Our DFT code, r²SCAN single point with band energies (20 atoms, 32 k-points, bands at 4 k-points): 49 s on 4 vCPUs (Intel Xeon Platinum 8488C).", "Our DFT code, r²SCAN DFPT Γ-point phonons, permittivity and Born charges with their ground state (20 atoms, 36 k-points, 312-point k-mesh for the density and further k-points of its own for the field's response): 23 s on one H100 GPU.", "pydefect, finite-size charge corrections, 14 runs: 2 to 3 s each on 4 vCPUs (AMD EPYC), summing to 33 s.", "Its runs, timed or not, include those on the perfect crystal, and any on an element, but not those behind its hull of competing phases."]}}